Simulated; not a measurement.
{"formula": "MnAu6Zn2", "space_group": "C2/m", "property": "Mössbauer parameters", "of": {"nucleus": "197Au"}, "method": {"name": "r²SCAN", "program": "dft", "known_error": "Those of linear gold(I) were 11 to 38% too small, and those of square-planar gold(III) up to 1.9 mm/s off, most of all where the measured one is near zero. These runs use the DFT code's usual PAW data, as the ground state did."}, "notes": ["The hyperfine field rests on the calculated magnetic order, leaves out its orbital and dipolar parts, which can be as large, and isn't given as a value. It has hardly been tested at this nucleus, and may be several times off.", "Spin–orbit coupling is left out, which can move the gradients at and beside Au. In our tests it moved some heavy elements' by next to nothing, and Bi's in Bi₂Se₃ by over half.", "The gradients are those of the magnetic state, whose order, uneven filling of the orbitals or slight distortion can give a site a gradient or an asymmetry that the structure's symmetry forbids.", "The remaining notes are on the crystal's structure and ground state.", "r²SCAN can give a metal moments that are too large, or that the real one lacks, and can choose the wrong order."], "structure": {"cell": {"a": 10.279, "b": 4.902, "c": 7.436, "beta": 126.01}, "sites": [["Mn", "2a", 0, 0, 0], ["Au", "4i", 0.0998, 0, 0.4324], ["Au", "4i", 0.3187, 0, 0.3022], ["Au", "4i", 0.443, 0, 0.7784], ["Zn", "4i", 0.2327, 0, 0.8854]], "relaxed_in": "r²SCAN", "starting_structure": "a calculated one from the Alexandria database"}, "values": {"sites": {"Au1": {"isomer_shift_mm_per_s": null, "quadrupole_splitting_mm_per_s": 0.59, "Vzz_1e21_V_per_m2": 5.36, "asymmetry": 0.48, "Vzz_axis": "towards a neighbouring Au", "contact_hyperfine_field_T": null}, "Au2": {"isomer_shift_mm_per_s": null, "quadrupole_splitting_mm_per_s": -0.86, "Vzz_1e21_V_per_m2": -8.13, "asymmetry": 0.09, "Vzz_axis": "along c", "contact_hyperfine_field_T": null}, "Au3": {"isomer_shift_mm_per_s": null, "quadrupole_splitting_mm_per_s": -1.21, "Vzz_1e21_V_per_m2": -11.1, "asymmetry": 0.46, "Vzz_axis": "towards a neighbouring Au", "contact_hyperfine_field_T": null}}}, "ground_state": {"method": "r²SCAN", "program": "dft", "energy_above_hull_meV_per_atom": 58, "magnetic_order": "antiferromagnetic"}, "notes_on_the_results": {"notes": ["The parameters are for atoms at rest. Velocities are for the γ ray of 77.3 keV. The splitting has the sign of eQVzz, for the ground level's tabulated quadrupole moment Q of +547 mb (Stone, IAEA, INDC(NDS)-0833, 2021). A site's number counts its element's sites in the structure's order.", "At Au1 the isomer shift comes out as +1.17 mm/s.", "At Au1 the calculation gives a contact hyperfine field of size 60.0 T.", "At Au2 the isomer shift comes out as +1.81 mm/s.", "At Au2 the calculation gives a contact hyperfine field of size 81.7 T.", "At Au3 the isomer shift comes out as +1.54 mm/s.", "At Au3 the calculation gives a contact hyperfine field of size 66.5 T.", "By Löwdin's projections in the DFT code, Au1's d orbitals hold 9.77 electrons, and dxy + dx²−y² − (dxz + dyz)/2 − dz² is 0.00, with z along the axis of Vzz; Au2's d orbitals hold 9.76 electrons, and dxy + dx²−y² − (dxz + dyz)/2 − dz² is +0.01, with z along the axis of Vzz; Au3's d orbitals hold 9.76 electrons, and dxy + dx²−y² − (dxz + dyz)/2 − dz² is 0.00, with z along the axis of Vzz. These counts move charge from anions to cations, so they compare only between sites with like neighbours, and to about 0.03 electron. A positive imbalance makes Vzz more positive, but uneven p orbitals, which aren't counted, often outweigh it.", "The isomer shift is against a source in Pt, from the density at the nucleus by a straight line that is fitted to the measured shifts of 12 sites. It misses those by nearly a fifth of their range, so the shift isn't given as a value."]}, "run_times": {"this_property": ["r²SCAN single point with electric field gradients (18 atoms, 648 k-points, spin-polarised): 2.6 min on 16 vCPUs (Intel Xeon).", "r²SCAN single point with electric field gradients on a coarser k-mesh as a check (18 atoms, 280 k-points, spin-polarised): 1.9 min on 16 vCPUs (Intel Xeon).", "r²SCAN single point (18 atoms, 280 k-points, spin-polarised): 1.8 min on 16 vCPUs (Intel Xeon).", "Together these used 1.7 vCPU-hours."]}}